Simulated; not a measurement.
{"formula": "LiBeAsO4", "space_group": "I-4", "property": "spin–orbit splittings at the band edges", "method": {"name": "r²SCAN with spin–orbit coupling", "program": "dft", "known_error": "In our tests on 11 semiconductors with no atom heavier than tellurium, r²SCAN's split-off energies were typically 5% under the measured ones (in Carrier and Wei, arXiv:cond-mat/0403409), while its gaps are usually too narrow, and its spin splittings have had only one test against measurement (Sakano et al., arXiv:1205.3005)."}, "notes": ["The bands, and so the gap, were made self-consistent with spin–orbit coupling, with no atom moved.", "Coordinates of k are in the reciprocal axes of the conventional cell.", "The remaining notes are on the crystal's structure and ground state.", "The gap in r²SCAN is typically 20 to 30% too narrow, by our tests."], "structure": {"cell": {"a": 4.497, "c": 7.336}, "sites": [["Li", "2a", 0, 0, 0], ["Be", "2c", 0, 0.5, 0.25], ["As", "2b", 0, 0, 0.5], ["O", "8g", 0.1771, 0.2605, 0.3745]], "relaxed_in": "r²SCAN", "starting_structure": "a calculated one from the Alexandria database"}, "values": {"r²SCAN_gap_without_the_coupling_eV": 5.33, "r²SCAN_gap_with_the_coupling_eV": 5.33, "valence_top_at": "zone-boundary point k = (0.5, 0, 0.5)", "conduction_bottom_at": "Γ", "valence_spin_splitting_meV": 0, "valence_spin_splitting_coefficient_α_eV_Å": "under 0.05", "conduction_spin_splitting_meV": 0, "conduction_spin_splitting_coefficient_α_eV_Å": "under 0.05"}, "ground_state": {"method": "r²SCAN", "program": "dft", "energy_above_hull_meV_per_atom": 0, "magnetic_order": "none"}, "notes_on_the_results": {"notes": ["Without the coupling, neither edge is a threefold level that lies clear of the other bands, so no split-off energy is given.", "Spins at the valence edge: the band's two branches lie within 1 meV of each other. Near the zone-boundary point k = (0.5, 0, 0.5) they have no splitting that is linear in k, or one with a coefficient under 0.05 eV Å. The fit gives about 0.008, which is too small to be resolved here.", "Spins at the conduction edge: the band's two branches lie within 1 meV of each other. Near Γ they have no splitting that is linear in k, or one with a coefficient under 0.05 eV Å."]}, "run_times": {"this_property": ["r²SCAN+SOC single point with band energies (7 atoms, 5×5×5 k-mesh, with a search for the band edges over many further k-points): 15 s on 16 vCPUs (Intel Xeon)."]}}